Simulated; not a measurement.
{"formula": "AgBiTe2", "space_group": "R-3m", "property": "band gap", "method": {"name": "HSE06, without phonons or spin–orbit coupling, but for the values that name the coupling", "program": "dft", "known_error": "In our tests on 80 compounds of Cu or Ag, HSE06 missed the measured gap by 0.35 eV on average, and was usually too narrow."}, "notes": ["HSE06's band edges were sought on its k-mesh, at points where the ground state's bands lie at or near their edges, and where its own levels pointed to a narrower gap. So a place that symmetry doesn't fix is usually taken from those bands, and is only rough.", "The change that spin–orbit coupling makes to the gap is from HSE06 made self-consistent with it.", "Coordinates of k are in the reciprocal axes of the conventional cell.", "The remaining notes are on the crystal's structure and ground state.", "r²SCAN+rVV10 puts Cu's and Ag's filled d levels too high, so such a compound's gap is typically 0.6 to 1.1 eV too narrow, and can close."], "caution": "Some of these results are doubtful; see the notes after them.", "values": {"band_gap_eV": 0.29, "gap_type": "indirect", "valence_top_at": "near k = (0.2, 0.2, 0)", "conduction_bottom_at": "zone-boundary point k = (0.5, 0, 0.5)", "least_direct_gap_eV": 1.38, "least_direct_gap_at": "zone-boundary point k = (0, 0, 1.5)", "band_gap_with_spin_orbit_eV": 0.14, "least_direct_gap_with_spin_orbit_eV": 0.51}, "measured": ["Measured on AgBiTe2 (rocksalt (B1), Fm-3m): band gap 0.3 eV."], "structure": {"cell": {"a": 4.382, "c": 20.951}, "sites": [["Ag", "3a", 0, 0, 0], ["Bi", "3b", 0, 0, 0.5], ["Te", "6c", 0, 0, 0.2559]], "relaxed_in": "r²SCAN+rVV10", "starting_structure": "a calculated one from the Materials Project"}, "ground_state": {"method": "r²SCAN+rVV10", "program": "dft", "energy_above_hull_meV_per_atom": 13, "band_gap_eV": 0.0, "band_gap_with_spin_orbit_eV": 0.0, "magnetic_order": "none"}, "notes_on_the_results": {"notes": ["In so narrow a gap the coupling may have inverted the bands, which this calculation doesn't check.", "The remaining notes are on the crystal's structure and ground state.", "Learned potentials relaxed some other structures of this formula and put them higher, and DFT didn't calculate them, so one may still be lower."]}, "run_times": {"this_property": ["HSE06 single point with band energies (4 atoms, 196 k-points, bands at 10 k-points): 2.5 min on 16 vCPUs (Intel Xeon).", "HSE06 single point (4 atoms, 196 k-points): 38 s on 16 vCPUs (Intel Xeon).", "HSE06+SOC single point with band energies, 2 runs (4 atoms, 196 k-points): 2.4 min (bands at 2 k-points) and 13 min (bands at 3 k-points) on 16 vCPUs (AMD EPYC).", "Together these used 5.0 vCPU-hours."]}}